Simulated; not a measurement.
{"formula": "KTaS5", "space_group": "P2_1/c", "property": "Bader charges", "method": {"name": "r²SCAN, with Bader's analysis of the density", "program": "our DFT code", "known_error": "In our tests on over 100 crystals, our DFT code's and VASP's mean charges of an element differed by 0.01 e in the median, and by about 0.3 e at most, in perchlorates, where our DFT code's match a calculation with all the electrons."}, "notes": ["Sites are numbered by element in the order of the structure's list, and are given only where an element's atoms differ by 0.05 e or more.", "A Bader charge is not an oxidation state: in a salt it's usually smaller, and in an alloy it also counts how the atoms share the space.", "Our own script averages the atoms' charges, and gives any maximum of the density on a bond between two like atoms of a non-metal or metalloid to those atoms.", "The values leave out spin–orbit coupling.", "The remaining notes are on the crystal's structure and ground state.", "The gap in r²SCAN is typically 20 to 30% too narrow, by our tests."], "values": {"mean_charges_e": {"K": 0.86, "Ta": 2.12, "S": -0.59}, "charges_of_unlike_sites_e": {"S1": -0.98, "S2": -0.46, "S3": -0.5, "S4": -0.52, "S5": -0.52, "S6": -0.53, "S7": -0.5, "S8": -0.49, "S9": -0.45, "S10": -0.99}, "mean_basin_volumes_Å3": {"K": 22.0, "Ta": 11.5, "S": 26.8}}, "structure": {"cell": {"a": 15.388, "b": 6.466, "c": 15.615, "beta": 120.47}, "sites": [["K", "4e", 0.1493, 0.1392, 0.0852], ["K", "4e", 0.3496, 0.6371, 0.9323], ["Ta", "4e", 0.0362, 0.0659, 0.7444], ["Ta", "4e", 0.4649, 0.5815, 0.7084], ["S", "4e", 0.0402, 0.6508, 0.3775], ["S", "4e", 0.0572, 0.5966, 0.1094], ["S", "4e", 0.1112, 0.7308, 0.7378], ["S", "4e", 0.1237, 0.1622, 0.3751], ["S", "4e", 0.2046, 0.2167, 0.8128], ["S", "4e", 0.297, 0.7385, 0.6056], ["S", "4e", 0.3754, 0.6464, 0.2496], ["S", "4e", 0.3885, 0.2471, 0.6263], ["S", "4e", 0.4453, 0.083, 0.0538], ["S", "4e", 0.4594, 0.1342, 0.3372]], "relaxed_in": "r²SCAN", "starting_structure": "a measured one from the Crystallography Open Database"}, "ground_state": {"method": "r²SCAN", "program": "our DFT code", "energy_above_hull_meV_per_atom": 0, "magnetic_order": "none"}, "run_times": {"this_property": ["Our DFT code, r²SCAN single point with Bader charges (56 atoms, 32 k-points): 50 s on 16 vCPUs (AMD EPYC)."]}}